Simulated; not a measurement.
{"material": "amorphous Zr₉₁La₉ oxide", "family": "amorphous high-κ oxides", "design": {"base": "Zr", "second": "La", "second_percent": 9, "third": null, "third_percent": 0, "fourth": null, "fourth_percent": 0, "nitrogen": 0}, "nominal_atomic_percent": {"La": 3.05, "O": 66.16, "Zr": 30.8}, "method": "The learned potential PET-MAD-S 1.6 cooled 6 melts of about 100 atoms (starting temperature 3700 to 4300 K) at 82 to 250 K/ps, with its pressure corrected to DFT's, to 45% of their starting temperature, and then to 300 K in a few ps. r²SCAN+rVV10 then relaxed each glass's atoms and volume at 0 K. Springs kept the hot anions from pairing. So fast a quench leaves more disorder than a real glass has, and the composition may really crystallise or unmix. VASP then calculated the cells in r²SCAN+rVV10 at one k-point, without spin. A cell counts as relaxed if no force is over 0.15 eV/Å. A learned potential proposes how the ions follow a strain or a field, and directions in which it slides are pinned. That can leave one cell's modulus a fifth too high. The moduli are Voigt's averages, an upper bound. Neighbours are counted within 1.32 times the cation's usual distance to its three nearest anions, and their means are over the cations. The mean bond length averages each kind of bond's median. The formation energy is from the elements' crystals and molecules, whose runs had their own cutoff and k-meshes, with no correction. The electrons' responses are plain r²SCAN's. The spectrum is of independent electrons on a finer mesh, with the empty bands raised by HSE06's shift. Tauc's line is fitted where α is 30,000 to 200,000 per cm, and no gap is given where it ends well below the cells' lowest transitions. The index is at 633 nm, from ε∞ in a finite field, with that spectrum's dispersion.", "check_against_measurements": {"summary": "Against measurements on dense films and bulk glasses of oxides and oxynitrides, this method's mean error, and its root-mean-square error in a change, were: density 1% low and 5% (45 cases); Young's modulus 18% low and 21% (29 cases); index 1% high and 3% (34 cases); dielectric constant κ 3% low and 37% (76 cases); Tauc gap 13% low and 23% (31 cases, and 1 with no value). Over amorphous materials of all sorts, they were 1% high and 2% for 50 bond lengths, and 1% high and 13% for 53 coordination numbers. No formation energy or thermal conductivity was compared.", "properties": {"density": {"bar": "met", "least_change_taken_as_resolved": "12%"}, "Young's modulus": {"bar": "missed, with an error in a change of 21% (23% among films), against a bar of 11% and 64% for predicting no change", "least_change_taken_as_resolved": "26%"}, "refractive index": {"bar": "missed, with an error in a change of 4.1% among films, against a bar of 3.5% and 19% for predicting no change", "least_change_taken_as_resolved": "7%"}, "dielectric constant κ": {"bar": "missed, with an error in a change of 37% (45% among films), against a bar of 15% and 90% for predicting no change", "least_change_taken_as_resolved": "57%"}, "Tauc gap": {"bar": "missed, with an error in a change of 23%, against a bar of 9% and 39% for predicting no change", "least_change_taken_as_resolved": "26%"}, "mean bond length": {"bar": "missed, with an error in a change of 2.7% among films, against a bar of 2% and 22% for predicting no change", "least_change_taken_as_resolved": "4%"}, "mean coordination number": {"bar": "missed, with an error in a change of 13% (15% among films), against a bar of 10% and 69% for predicting no change", "least_change_taken_as_resolved": "17%"}}}, "known_limit": "In the comparison with measurements, five of nine films with much La or Zr had a calculated κ of 1.6 to 1.8 times the measured one, though two of LaLuO₃ had a third too little. So a rise in κ that comes from adding either may not be real.", "density_g_per_cm3": {"mean": 5.627, "standard_error": 0.039, "cells": 6}, "youngs_modulus_gpa": {"mean": 130.125, "standard_error": 8.183, "cells": 5}, "refractive_index": {"mean": 2.188, "standard_error": 0.005, "cells": 4}, "static_dielectric_constant": {"mean": 24.188, "standard_error": 0.623, "cells": 4}, "tauc_gap_ev": {"mean": 5.064, "standard_error": 0.046, "cells": 4}, "mean_coordination": {"mean": 6.644, "standard_error": 0.054, "cells": 6}, "mean_bond_length_angstrom": {"mean": 2.174, "standard_error": 0.008, "cells": 6}, "formation_energy_ev_per_atom": {"mean": -3.676, "standard_error": 0.008, "cells": 6}, "reuss_lower_bound_on_youngs_modulus_gpa": 116.549, "neighbours": {"La": {"O": {"number": 7.778, "median_distance_angstrom": 2.515}}, "O": {"La": {"number": 0.354, "median_distance_angstrom": 2.515}, "Zr": {"number": 3.043, "median_distance_angstrom": 2.135}}, "Zr": {"O": {"number": 6.533, "median_distance_angstrom": 2.135}}}, "spectrum": {"note": "Near and below the gap it includes the defect states that so fast a quench leaves.", "photon_energy_ev": [4.1, 4.6, 5.1, 5.6, 6.1, 6.6, 7.1, 7.6, 8.1], "epsilon_2": [0.0, 0.001, 0.046, 0.529, 1.888, 3.705, 5.245, 5.929, 5.968]}, "notes_on_the_results": {"remarks": ["2 of the 6 melts showed Bragg peaks at first, and ended amorphous only when cooled again, faster.", "Cell 1 gave no elastic constants. They came out unstable, which this method's noise can cause.", "HSE06's highest filled and lowest empty levels at Γ, which may be a defect's, lie 4.59, 5.00, 4.95, 5.04 eV apart in the cells. It puts the six levels on each side of the gap 1.12 eV further apart, on average, than r²SCAN does.", "Tauc's line is fitted to the cells' mean r²SCAN spectrum of independent electrons, raised by that much, where α is 30,000 to 200,000 cm⁻¹. α first reaches 10,000 cm⁻¹ at 5.25 eV and 100,000 cm⁻¹ at 5.80 eV.", "The cells' own indices are 2.195, 2.190, 2.195, 2.173, and those cells' mean density is 5.613 g/cm³."]}, "run_times": ["melt and quench on the learned potential PET-MAD-S 1.6 (with VASP's single points, to correct its pressure), 6 runs (98 to 103 atoms): 3,134 to 9,835 s each on 4 vCPUs (AMD EPYC, Intel Xeon).", "r²SCAN+rVV10 relaxation in VASP, 6 runs (98 to 103 atoms): 296 to 1,235 s each on 16 vCPUs (AMD EPYC, Intel Xeon).", "r²SCAN response to a field in VASP, 4 runs (98 to 103 atoms): 1,962 to 3,588 s each on 16 vCPUs (AMD EPYC, Intel Xeon).", "r²SCAN+rVV10 force constants in VASP, 4 runs (98 to 103 atoms): 579 to 871 s each on 16 vCPUs (AMD EPYC).", "r²SCAN+rVV10 elastic constants in VASP, with no result: 964 s on 16 vCPUs (AMD EPYC).", "HSE06 levels in VASP, 4 runs (98 to 103 atoms): 255 to 598 s each on 16 vCPUs (AMD EPYC).", "r²SCAN optical spectrum in VASP, 4 runs (98 to 103 atoms): 699 to 2,166 s each on 16 vCPUs (AMD EPYC, Intel Xeon).", "r²SCAN+rVV10 elastic constants in VASP, 5 runs (98 to 100 atoms): 1,048 to 1,892 s each on 16 vCPUs (AMD EPYC)."]}